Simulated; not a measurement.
{"series": "added S (1/12 for each (1×1) cell), on bare bcc (110) faces of the class: metal", "what_changes": "the material, and with it the slab's cell and thickness", "about": "These values are gathered from the members' own records, and the series may have further members that aren't given here. A pair of members is compared in the methods that have both. The methods disagree on it if two put it in opposite orders, each by more than any stated margin, and it's otherwise too close to tell if one is within that margin. Signs are counted likewise. A percentage is null where the mean size is within the margin. Agreement between methods doesn't show that they're right.", "quantities": [{"quantity": "the mean energy of 1/2 S₂(g) → S(surface), in eV", "methods_and_checks": ["r²SCAN+rVV10, on the lowest structures that a search on learned potentials and DFT's relaxations found. A mean or a change counts from the starting surface. RPBE and rev-vdW-DF2 are single points on the r²SCAN+rVV10 structures and lattice, and of those only rev-vdW-DF2 has dispersion. The cell keeps the untreated lattice, so a modified layer can be strained. Energies have no zero-point, thermal or spin–orbit terms, and none is a barrier. Against measurements, r²SCAN+rVV10 overbound atoms on metals by a mean 12% of their bonds (28% for halogens), where RPBE erred by 5%, and its shifts of levels were off by 38%. Both missed our marks."], "members": [{"member": "bare Mo(110), at 1.2 per nm²", "note": "The added atoms lie on the surface, and break none of its back bonds.", "r²SCAN+rVV10": -3.98, "RPBE": -3.28, "rev-vdW-DF2": -3.75}, {"member": "bare Nb(110), at 1.1 per nm²", "note": "The added atoms lie on the surface, and break none of its back bonds.", "r²SCAN+rVV10": -4.43, "RPBE": -3.71, "rev-vdW-DF2": -4.15}, {"member": "bare W(110), at 1.2 per nm²", "note": "The added atoms lie on the surface, and break none of its back bonds.", "r²SCAN+rVV10": -4.09, "RPBE": -3.34, "rev-vdW-DF2": -3.79}], "agreement": {"margin": 0.03, "all methods": {"on_each_member's_sign": {"agree": 3, "disagree": 0}, "on_each_pair's_order": {"agree": 3, "disagree": 0}}, "RPBE against r²SCAN+rVV10": {"on_each_member's_sign": {"agree": 3, "disagree": 0}, "on_each_pair's_order": {"agree": 3, "disagree": 0}, "mean_difference": 0.723, "mean_absolute_difference_as_percent_of_the_mean_size": 17.4, "mean_absolute_difference_in_changes_between_members_as_percent_of_their_mean_size": 11.1}, "rev-vdW-DF2 against r²SCAN+rVV10": {"on_each_member's_sign": {"agree": 3, "disagree": 0}, "on_each_pair's_order": {"agree": 3, "disagree": 0}, "mean_difference": 0.27, "mean_absolute_difference_as_percent_of_the_mean_size": 6.5, "mean_absolute_difference_in_changes_between_members_as_percent_of_their_mean_size": 15.6}}}, {"quantity": "the change of the work function, in eV", "methods_and_checks": ["r²SCAN+rVV10, on the lowest structures that a search on learned potentials and DFT's relaxations found. A mean or a change counts from the starting surface. RPBE and rev-vdW-DF2 are single points on the r²SCAN+rVV10 structures and lattice, and of those only rev-vdW-DF2 has dispersion. The cell keeps the untreated lattice, so a modified layer can be strained. Energies have no zero-point, thermal or spin–orbit terms, and none is a barrier. Against measurements, r²SCAN+rVV10 overbound atoms on metals by a mean 12% of their bonds (28% for halogens), where RPBE erred by 5%, and its shifts of levels were off by 38%. Both missed our marks."], "members": [{"member": "bare Mo(110), at 1.2 per nm²", "r²SCAN+rVV10": 0.09, "RPBE": 0.11, "rev-vdW-DF2": 0.08}, {"member": "bare Nb(110), at 1.1 per nm²", "r²SCAN+rVV10": 0.09, "RPBE": 0.12, "rev-vdW-DF2": 0.12}, {"member": "bare W(110), at 1.2 per nm²", "r²SCAN+rVV10": -0.01, "RPBE": 0.01, "rev-vdW-DF2": -0.01}], "agreement": {"margin": 0.03, "all methods": {"on_each_member's_sign": {"agree": 2, "disagree": 0, "too_close_to_tell": 1}, "on_each_pair's_order": {"agree": 2, "disagree": 0, "too_close_to_tell": 1}}, "RPBE against r²SCAN+rVV10": {"on_each_member's_sign": {"agree": 2, "disagree": 0, "too_close_to_tell": 1}, "on_each_pair's_order": {"agree": 2, "disagree": 0, "too_close_to_tell": 1}, "mean_difference": 0.0233, "mean_absolute_difference_as_percent_of_the_mean_size": 36.8, "mean_absolute_difference_in_changes_between_members_as_percent_of_their_mean_size": 10.0}, "rev-vdW-DF2 against r²SCAN+rVV10": {"on_each_member's_sign": {"agree": 2, "disagree": 0, "too_close_to_tell": 1}, "on_each_pair's_order": {"agree": 2, "disagree": 0, "too_close_to_tell": 1}, "mean_difference": 0.00667, "mean_absolute_difference_as_percent_of_the_mean_size": 21.1, "mean_absolute_difference_in_changes_between_members_as_percent_of_their_mean_size": 40.0}}}]}